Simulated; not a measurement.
{"material": "AlN with Ca on 18.8% of the cation sites and compensating vacancies on 6.25% of the N sites, stress-free", "series": ["AlN with 9 X on cation sites and 3 anion vacancies, in a cell of 48 formula units, stress-free: the element X changes", "AlN with 3n Ca on cation sites and n anion vacancies, in a cell of 48 formula units, stress-free: the number n changes", "Wurtzites with 9 Ca on cation sites and 3 anion vacancies, in a cell of 48 formula units, stress-free: the host changes"], "method": "Plane-wave PAW DFT in our DFT code, with static nuclei, in a neutral periodic cell of 48 formula units, Al39Ca9N45. Structures were searched with the learned potential PET-MAD, which also proposed the steps, and relaxed on r²SCAN+rVV10's forces at the k-point (¼, ¼, ¼). Values in r²SCAN, PBEsol and LDA are each relaxed again in that functional, on its own lattice, and HSE06's are single points on the r²SCAN+rVV10 structures. Energies, gaps and charges are taken on four k-points that include Γ, after a search for lower electronic states, which also tries spin in the main method, and in the others if the gap is narrow. A gap is between the last filled and the first empty level there, a defect's included. The smooth cutoff is centred at 570 eV, or 510 eV in HSE06. The cell's size and c/a are free, and it keeps its hexagonal shape. The cations are in one fixed quasi-random arrangement. Coordinations are Hoppe's effective ones, with their weighted bond lengths. The dopants' and vacancies' sites aren't searched again in the reversed state, so it can differ in energy.", "known_errors": ["The checks against measurements give mean differences, for r²SCAN+rVV10 unless another method is named. Our marks were set beforehand. A value's is in brackets, and changes between compositions or stresses have to be within 50% of their size, with 80% going the right way.", "The polarisation, against the remanent one of AlScN, AlBN, AlYN, AlGdN, GaScN and ZnMgO films: 7% off on 15 values (mark 10%); the changes are 37% off; 6 of 6 go the right way. This met our marks.", "The steepest slope of a uniform reversal's energy against its polarisation, in stress-free cells, against alloy films' coercive fields: 4.0 times as large on 9 values (mark 50%). This missed our marks. In clamped AlScN it's 6 times. Films switch by nuclei and moving walls.", "That slope's relative changes, against those of coercive fields: the changes are 39% off; 12 of 14 go the right way. This met our marks.", "Barriers have no measured values. Other dopants weren't checked, nor the effects of vacancies.", "VASP's r²SCAN+rVV10 differs by 1% on 6 barriers (of 228 meV per formula unit on average).", "In undoped crystals, on 24 barriers (of 409 meV per formula unit on average), the differences from the RPA are 3% for r²SCAN+rVV10, 4% for r²SCAN, 8% for PBEsol, 4% for LDA and 2% for HSE06.", "The free path is searched twice, the second time harder, and the lower sound one is kept. ", "Our DFT code warns that the Berry phases' mesh is coarse, but 2×2×4 k-points changed 7 polarisations by 0.2% at most.", "Another quasi-random arrangement of the dopants changed 12 uniform barriers by 4% on average, and 19 meV per formula unit at most."], "starting_state": {"r²SCAN+rVV10": {"a_A": 3.235, "c_A": 4.988, "c_over_a": 1.542, "mean_u": 0.4086, "least_and_most_buckling_of_a_column_A": [-0.01, 0.7], "volume_per_cation_site_A3": 22.6, "by_element": {"Al": {"coordination": 3.8, "bond_A": 1.893, "bader_charge_e": 2.48}, "Ca": {"coordination": 3.6, "bond_A": 2.304, "bader_charge_e": 1.42}, "N": {"coordination": 3.5, "bond_A": 1.903, "bader_charge_e": -2.44}}}, "gap_eV": {"r²SCAN+rVV10": 1.0, "HSE06": 1.72}}, "uniform_reversal": {"by the layered hexagonal structure": {"motion": "Each buckled layer flattens, and buckles the other way.", "no_band_to_a_reversed_state": "In r²SCAN+rVV10 the reversed state had 2 of its 24 columns turn back. It ended with a mean buckling of 0.44 Å the reversed way, 3 columns flat, and its atoms 0.22 Å rms sideways from their sites."}}, "run_times": ["one route's r²SCAN+rVV10 relaxations and elastic bands in our DFT code, with starts and steps from PET-MAD (93 atoms): 329 s on 8 vCPUs (Intel Xeon).", "r²SCAN+rVV10 single points in our DFT code, with a search for lower electronic states and Bader charges (93 atoms): 521 s on 8 vCPUs (Intel Xeon).", "the phases, bands and saddle relaxed again in r²SCAN, in our DFT code, with steps from PET-MAD (93 atoms): 306 s on 8 vCPUs (Intel Xeon).", "r²SCAN single points in our DFT code, with a search for lower electronic states (93 atoms): 75 s on 8 vCPUs (Intel Xeon).", "the phases, bands and saddle relaxed again in PBEsol, in our DFT code, with steps from PET-MAD (93 atoms): 233 s on 8 vCPUs (Intel Xeon).", "PBEsol single points in our DFT code, with a search for lower electronic states (93 atoms): 248 s on 8 vCPUs (Intel Xeon).", "the phases, bands and saddle relaxed again in LDA, in our DFT code, with steps from PET-MAD (93 atoms): 147 s on 8 vCPUs (AMD EPYC).", "LDA single points in our DFT code, with a search for lower electronic states (93 atoms): 73 s on 8 vCPUs (Intel Xeon).", "HSE06 single points in our DFT code, with a search for lower electronic states (93 atoms): 886 s on 16 vCPUs (AMD EPYC)."]}